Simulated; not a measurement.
{"material": "amorphous Ti₀.₇Y₀.₃O₁.₈₅ on 4H-SiC", "family": "amorphous insulators on GaN and silicon carbide", "design": {"channel": "4H-SiC", "host": "Ti", "guest": "Y", "share": 0.3, "nitrogen": 0}, "what": "one cell of amorphous Ti₀.₇Y₀.₃O₁.₈₅", "formula": "Ti24Y10O63", "method": "Quenched from the melt with the learned potential PET-MAD, which also gave the vibrations, and relaxed with its cell in r²SCAN (our DFT code). The gap with vibrations is from one snapshot, so its difference from the gap at rest is noisy. A gap is at Γ. It passes over one filled level for every 20 anions, and up to as many empty ones that are spread over fewer than ten atoms. The number of empty levels that are passed over is 2 in r²SCAN, 1 in HSE06, and in dielectric-dependent PBE0 1 at rest and 3 in the snapshot. So those four gaps may not all end on the same level. With 1 empty level passed over in each, and the same filled ones, the gaps would be 3.45, 4.68, 5.23 and 4.72 eV. Our DFT code is version 0.2.0, and VASP is version 6.6.1, in our patched build r10. PET-MAD gives forces in two ways, as the gradient of its energy and by a quicker direct prediction, which needn't agree with it. This cell was quenched with the gradient, and the glasses in the method's own check against measurements with the direct forces. The optical permittivity is from r²SCAN in VASP.", "check_against_measurements": {"summary": "Barriers for holes were compared with 18 photoemission values from three groups, mostly of simple oxides on GaN. A change of insulator within one group's values was 0.63 eV off, against 1.03 eV for predicting no change, but among the metal oxides alone it was hardly better than predicting no change. Barriers for electrons failed the same check (1.6 eV off, no better than no change), and oxynitrides, the interface's own dipole and the other properties are unchecked.", "properties": {"barrier for holes": {"bar": "missed, with an error in a change of 0.63 eV, where 0.5 was allowed and predicting no change gives 1.03", "least_change_taken_as_resolved": "0.65 eV"}}, "failed": {"barrier for electrons": "an error in a change of 1.63 eV, against a bar of 0.50 and 1.60 for predicting no change"}}, "known_limit": "Against 12 measured cases on GaN and SiC, ten of this method's conduction edges were within about 0.8 eV, as often high as low. MgO's was about 3 eV too low, and that of an oxide of Al and Ti 1.5 eV too high. So a change in the barrier for electrons between insulators was no better than predicting none.", "caveats": ["By our own rule, a cell is partly crystallised if its cations' strongest Bragg peak is over half a perfect crystal's. Glassy ones have 0.15 to 0.4 of it, and some lie between.", "The hybrid's gaps of these glasses can miss those of real films by about 2 eV either way. Silica's is 9.9 eV against a measured 8.9 (Afanas'ev and Stesmans, 2000), and MgO's barriers on GaN are 2.3 eV for holes and 0.1 for electrons, against a measured 1.2 and 2.8 (Supardan and colleagues, 2019)."], "quench_ps": 13.8, "partly_crystallised": false, "density_g_cm3": 3.993, "optical_permittivity_zz": 4.396, "gap_ev": {"r2scan": 3.514, "hse06": 4.682, "dielectric_dependent_pbe0": 5.229, "dielectric_dependent_pbe0_with_vibrations": 4.853}, "cations": {"Ti": {"anions_around": 5.542, "median_bond_angstrom": 1.933}, "Y": {"anions_around": 7.0, "median_bond_angstrom": 2.338}}, "largest_force_left_ev_angstrom": 0.031, "structure_from_learned_potential": {"lattice_angstrom": [[10.895, 0.0, 0.0], [0.0, 10.895, 0.0], [0.0, 0.0, 10.895]], "sites_fractional": [["O", 0.7127, 0.8023, 0.3096], ["Y", 0.2632, 0.4463, 0.4576], ["O", 0.3246, 0.3159, 0.275], ["O", 0.9818, 0.5725, 0.1844], ["Ti", 0.43, 0.5446, 0.6819], ["Y", 0.0448, 0.6176, 0.6425], ["O", 0.4856, 0.1057, 0.2599], ["Ti", 0.4298, 0.4411, 0.2288], ["O", 0.3265, 0.9106, 0.659], ["O", 0.9027, 0.1429, 0.8995], ["Ti", 0.1648, 0.7015, 0.948], ["O", 0.6226, 0.5031, 0.9079], ["O", 0.7088, 0.0273, 0.1794], ["O", 0.4045, 0.69, 0.5214], ["O", 0.7046, 0.0255, 0.9043], ["Ti", 0.2308, 0.8944, 0.1445], ["Ti", 0.0465, 0.3241, 0.5806], ["Ti", 0.65, 0.2053, 0.2361], ["O", 0.6052, 0.5691, 0.6334], ["Ti", 0.7312, 0.8322, 0.8908], ["O", 0.165, 0.7234, 0.78], ["O", 0.4372, 0.1371, 0.5769], ["O", 0.4989, 0.8914, 0.3908], ["Ti", 0.7569, 0.6834, 0.6176], ["O", 0.3748, 0.2177, 0.0409], ["O", 0.0089, 0.6618, 0.9752], ["O", 0.2975, 0.7485, 0.0461], ["O", 0.0532, 0.4847, 0.4822], ["O", 0.2633, 0.5435, 0.6351], ["Y", 0.5505, 0.9048, 0.1817], ["O", 0.0992, 0.0055, 0.7912], ["O", 0.088, 0.9953, 0.5292], ["Ti", 0.2959, 0.7581, 0.6549], ["O", 0.457, 0.3984, 0.5543], ["O", 0.8399, 0.8171, 0.0842], ["O", 0.3138, 0.2245, 0.7684], ["O", 0.6963, 0.7997, 0.7298], ["O", 0.878, 0.0445, 0.4127], ["O", 0.4204, 0.4752, 0.0715], ["Y", 0.4818, 0.6492, 0.9808], ["Ti", 0.4506, 0.2656, 0.6858], ["Ti", 0.7363, 0.1634, 0.789], ["Ti", 0.6174, 0.4659, 0.4995], ["O", 0.7274, 0.3477, 0.5094], ["O", 0.8996, 0.894, 0.8465], ["O", 0.1847, 0.0853, 0.1796], ["Y", 0.0228, 0.1615, 0.2728], ["O", 0.5348, 0.5416, 0.3634], ["Ti", 0.4012, 0.7026, 0.3538], ["Y", 0.2324, 0.0898, 0.6396], ["O", 0.1134, 0.8789, 0.016], ["O", 0.5131, 0.7039, 0.2101], ["O", 0.6364, 0.1311, 0.4164], ["O", 0.8041, 0.25, 0.2931], ["O", 0.9539, 0.2687, 0.4527], ["O", 0.8982, 0.768, 0.5772], ["O", 0.1898, 0.5268, 0.9915], ["Ti", 0.0437, 0.4611, 0.0649], ["Ti", 0.8669, 0.6588, 0.0681], ["O", 0.1957, 0.2742, 0.5339], ["O", 0.4114, 0.6791, 0.7825], ["O", 0.0212, 0.2019, 0.6974], ["Ti", 0.6658, 0.6474, 0.296], ["O", 0.0321, 0.4269, 0.727], ["O", 0.3691, 0.9721, 0.112], ["O", 0.2932, 0.0268, 0.4199], ["O", 0.5945, 0.8173, 0.9896], ["Ti", 0.7866, 0.0973, 0.0404], ["Y", 0.9022, 0.4447, 0.3305], ["O", 0.9383, 0.0571, 0.1167], ["O", 0.7843, 0.1048, 0.64], ["O", 0.0965, 0.3101, 0.9539], ["O", 0.4321, 0.4236, 0.7907], ["O", 0.7074, 0.2336, 0.0694], ["Y", 0.2986, 0.3576, 0.9295], ["O", 0.3157, 0.5629, 0.3039], ["Ti", 0.7862, 0.1769, 0.4663], ["O", 0.8978, 0.4497, 0.9726], ["Y", 0.8699, 0.9105, 0.2616], ["O", 0.0338, 0.3485, 0.1992], ["O", 0.5839, 0.2153, 0.7709], ["O", 0.5708, 0.3453, 0.2497], ["O", 0.7501, 0.5893, 0.4454], ["Ti", 0.3373, 0.1551, 0.1788], ["Ti", 0.7687, 0.4918, 0.857], ["Y", 0.9341, 0.9605, 0.6446], ["Ti", 0.174, 0.8963, 0.4231], ["O", 0.2853, 0.8112, 0.2953], ["Ti", 0.013, 0.987, 0.9241], ["O", 0.8382, 0.5749, 0.707], ["O", 0.0743, 0.9039, 0.29], ["O", 0.8019, 0.3256, 0.7943], ["O", 0.7789, 0.6654, 0.9201], ["Ti", 0.9802, 0.2998, 0.8354], ["O", 0.7529, 0.5705, 0.1827], ["Ti", 0.465, 0.0454, 0.4265], ["O", 0.1668, 0.7585, 0.5299]]}, "structure_after_r2scan": {"lattice_angstrom": [[11.645, 0.032, 0.214], [0.032, 10.384, 0.156], [0.214, 0.156, 10.481]], "sites_fractional": [["O", 0.689, 0.8044, 0.3113], ["Y", 0.2883, 0.4429, 0.4573], ["O", 0.3517, 0.321, 0.287], ["O", 0.9986, 0.5942, 0.1675], ["Ti", 0.4402, 0.5312, 0.6757], ["Y", 0.018, 0.635, 0.6785], ["O", 0.5045, 0.1172, 0.249], ["Ti", 0.4407, 0.4446, 0.2039], ["O", 0.3117, 0.899, 0.613], ["O", 0.9562, 0.1021, 0.9277], ["Ti", 0.1741, 0.7048, 0.9552], ["O", 0.6328, 0.51, 0.9159], ["O", 0.7154, 0.0403, 0.1816], ["O", 0.389, 0.6622, 0.504], ["O", 0.7349, 0.0444, 0.9163], ["Ti", 0.2515, 0.9049, 0.1297], ["Ti", 0.0303, 0.3477, 0.571], ["Ti", 0.6591, 0.2232, 0.2348], ["O", 0.5994, 0.5676, 0.6132], ["Ti", 0.7325, 0.8447, 0.8735], ["O", 0.1872, 0.705, 0.7843], ["O", 0.4542, 0.1111, 0.5899], ["O", 0.4754, 0.8818, 0.3698], ["Ti", 0.7493, 0.6776, 0.6089], ["O", 0.3246, 0.2318, 0.0584], ["O", 0.0101, 0.7197, 0.9229], ["O", 0.3106, 0.7548, 0.0267], ["O", 0.0247, 0.5127, 0.4959], ["O", 0.2818, 0.5118, 0.6556], ["Y", 0.5642, 0.9178, 0.1675], ["O", 0.0939, 0.9635, 0.7569], ["O", 0.1007, 0.0066, 0.4837], ["Ti", 0.2937, 0.7375, 0.6452], ["O", 0.4628, 0.3818, 0.5489], ["O", 0.866, 0.8497, 0.0809], ["O", 0.3094, 0.2267, 0.7487], ["O", 0.6821, 0.7938, 0.7222], ["O", 0.8753, 0.06, 0.4325], ["O", 0.403, 0.4899, 0.0458], ["Y", 0.4875, 0.6625, 0.9595], ["Ti", 0.4595, 0.2471, 0.6959], ["Ti", 0.7126, 0.1716, 0.7948], ["Ti", 0.6231, 0.4393, 0.4951], ["O", 0.6777, 0.3075, 0.6019], ["O", 0.8847, 0.8887, 0.8068], ["O", 0.1936, 0.0574, 0.2098], ["Y", 0.0426, 0.1563, 0.3234], ["O", 0.5477, 0.5122, 0.3473], ["Ti", 0.3997, 0.7151, 0.3356], ["Y", 0.2383, 0.0918, 0.6078], ["O", 0.1302, 0.883, 0.0192], ["O", 0.5163, 0.6972, 0.1948], ["O", 0.6432, 0.1157, 0.4162], ["O", 0.7274, 0.3321, 0.3582], ["O", 0.9181, 0.2939, 0.4666], ["O", 0.8803, 0.7705, 0.5681], ["O", 0.1726, 0.5308, 0.0011], ["Ti", 0.0398, 0.4437, 0.0713], ["Ti", 0.8951, 0.682, 0.0545], ["O", 0.1619, 0.2826, 0.4941], ["O", 0.4177, 0.6836, 0.7629], ["O", 0.0161, 0.1906, 0.6878], ["Ti", 0.6623, 0.639, 0.2844], ["O", 0.0227, 0.4256, 0.7342], ["O", 0.3858, 0.9832, 0.1093], ["O", 0.3258, 0.0904, 0.4001], ["O", 0.601, 0.8322, 0.9787], ["Ti", 0.8334, 0.1036, 0.0658], ["Y", 0.9025, 0.48, 0.3339], ["O", 0.9415, 0.0696, 0.1833], ["O", 0.7758, 0.094, 0.6535], ["O", 0.0918, 0.3095, 0.9514], ["O", 0.4521, 0.4115, 0.7985], ["O", 0.7815, 0.2572, 0.1099], ["Y", 0.2865, 0.3698, 0.9142], ["O", 0.3289, 0.5659, 0.2892], ["Ti", 0.7629, 0.189, 0.4905], ["O", 0.9077, 0.476, 0.9839], ["Y", 0.8506, 0.9085, 0.2924], ["O", 0.0235, 0.3474, 0.2203], ["O", 0.5602, 0.1824, 0.8109], ["O", 0.5689, 0.3414, 0.167], ["O", 0.7465, 0.5774, 0.4405], ["Ti", 0.3416, 0.1498, 0.2029], ["Ti", 0.7745, 0.4948, 0.8771], ["Y", 0.9391, 0.9822, 0.6216], ["Ti", 0.1401, 0.8498, 0.4111], ["O", 0.2647, 0.813, 0.2918], ["Ti", 0.0134, 0.9308, 0.8985], ["O", 0.823, 0.5638, 0.7101], ["O", 0.0187, 0.8209, 0.3292], ["O", 0.8135, 0.3066, 0.8361], ["O", 0.7862, 0.6791, 0.926], ["Ti", 0.9818, 0.2728, 0.8374], ["O", 0.7782, 0.5916, 0.1825], ["Ti", 0.4731, 0.049, 0.4231], ["O", 0.1495, 0.7317, 0.5427]]}, "run_times": ["r²SCAN and HSE06 on the channel's crystal in our DFT code (8 atoms): 8 s on 16 vCPUs (Intel Xeon).", "melt and quench of the insulator on the channel with PET-MAD, 10 runs (274 atoms): 628 to 1,758 s each on 16 vCPUs (AMD EPYC, Intel Xeon).", "r²SCAN relaxation of the stack in our DFT code, 10 runs (370 atoms): 175 to 387 s each on 16 vCPUs (AMD EPYC, Intel Xeon).", "melt, quench and vibrations of the glass with PET-MAD, on its energy's gradient, 6 runs (97 atoms): 3,360 to 3,659 s each on 4 vCPUs (AMD EPYC).", "r²SCAN relaxation of the glass in our DFT code, 6 runs (97 atoms): 145 to 357 s each on 16 vCPUs (AMD EPYC).", "levels of the glass in our DFT code, once with HSE06 and twice with dielectric-dependent PBE0, 6 runs (97 atoms): 196 to 452 s each on 16 vCPUs (AMD EPYC, Intel Xeon)."]}